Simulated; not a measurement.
{"fragment": "Ni(CH2CHCH2)Cp", "formula": "NiC8H10", "abbreviations": {"Cp": "cyclopentadienyl, C5H5"}, "face": "NiSi(010)", "about": "Part of a network of reactions for the thermal atomic layer deposition of NiSi on itself. The slab was cut from the crystal at rev-vdW-DF2's lattice (a = 5.156, b = 3.364, c = 5.600 Å), and is 6.7 Å thick, with its lowest 40% of atoms held and Ni and Si outermost. In rev-vdW-DF2 its surface energy is 16% above that of the lowest face that was tried, (111), at chemical potentials midway between those of the film's equilibria with its two neighbouring solids. In rev-vdW-DF2's tests of this slab with Cl, CO and an adatom, a finer k-mesh than the energies' moved an energy of adsorption by up to 0.01 eV (0.9%), a wider cell (where the site was the same) by 0.05 eV (3.9%), and more held layers by 0.03 eV (2.3%), where the percentages are of those energies' mean size. Large adsorbates in the wide cell also shift the top atoms sideways, by up to 0.5 Å, which those tests don't cover. ", "method": "Plane-wave PAW DFT. rev-vdW-DF2 made the structures and vibrations, from starts that learned potentials proposed, and r²SCAN+rVV10, optB88-vdW and RPBE are single points on those structures. optB88-vdW is close kin to rev-vdW-DF2, so their agreement shows little, and RPBE has no dispersion, so it binds large fragments too weakly. A star marks what is adsorbed. Each fragment is alone in its cell on a clean face, where a film that grows is crowded and rough. Energies are electronic, with no zero-point energy unless they say so. The slab is Ni40Si40, with its lowest 32 atoms held, in a cell of 1.16 nm² by 25 Å, with a dipole correction. Its k-mesh is 2×2 shifted for structures and 3×3 shifted for energies, which are extrapolated from a Gaussian smearing of 0.2 eV. Each energy had a search for lower electronic states. rev-vdW-DF2's also tested for a magnet, and the other methods have spin only where it found one. Free molecules and solids were relaxed in rev-vdW-DF2 too, in cells and meshes of their own, and each method has one cutoff for them and the slab. Atoms count as bonded within 1.22 times the sum of their covalent radii plus 0.1 Å, and hollows of different stacking aren't told apart. Wavenumbers are with the slab held still, so by the reduced mass the stretch of a bond to one of its atoms is too low, by up to about half where that atom is much the lighter.", "search": "The learned potential PET-MAD relaxed 112 starts, which were made by bringing the free molecule down onto the face, and as that could put its centre on the slab, 72 more that were docked. It then tried 96 changes to the lowest. Another learned potential relaxed 144 more starts. DFT relaxed 6 of the proposed structures. Its state came from none of those searches' starts, but from a second search or a saddle's descent.", "known_errors": ["Against 9 binding energies of H, O and small molecules on Ru, Rh and Ir, derived from measurements, the mean absolute error was 0.33 eV (29% of the mean size) in rev-vdW-DF2, 0.49 (43%) in r²SCAN+rVV10, 0.33 (29%) in optB88-vdW and 0.29 (25%) in RPBE. In rev-vdW-DF2, all of them were too strong. RPBE's error is mostly that of NH₃ and two alkanes, which it binds too weakly or not at all. In rev-vdW-DF2, 7 differences between them of over 0.2 eV (0.61 on average) were 25% off, and 100% had the right sign. So rev-vdW-DF2 missed our pass mark (0.2 eV and 25%, with differences under 50% off and 85% right in sign). Trends between faces are barely tested. No measured case had a halogen, a precursor or a large ligand, or was on Mo or a compound.", "In all 26 whole reactions that were checked against tabulated enthalpies (of metal halides, carbonyls and RuO₄), all four methods put the way from the gaseous precursor to the film too far uphill, by a mean 1.6 to 1.9 eV a molecule (47% to 57% of the mean size). Their spread doesn't show this error, and how it's shared among the steps is unknown.", "A random 75 early fragments were searched again, about three times as hard and from another seed. In rev-vdW-DF2 that found a state over 0.1 eV lower (3% of a mean formation energy) in 6 of them, by at most 0.8 eV. The larger ones among them had had about 50 to 65 starts on PET-MAD, where later ones have 112."], "adsorption_energy_eV": {"reaction": "Ni(CH2CHCH2)Cp(g) → Ni(CH2CHCH2)(Cp)*", "rev-vdW-DF2": -2.67, "r²SCAN+rVV10": -3.09, "optB88-vdW": -2.57, "RPBE": -0.62, "range": "2.47 eV, 110% of their mean size (0.52 eV without RPBE)", "signs": "agree"}, "formation_energy_eV": {"reaction": "Ni(solid) + 8 CH4(g) → Ni(CH2CHCH2)(Cp)* + 11 H2(g)", "rev-vdW-DF2": 7.14, "r²SCAN+rVV10": 7.81, "optB88-vdW": 7.23, "RPBE": 10.01, "range": "2.87 eV, 36% of their mean size (0.67 eV without RPBE)", "signs": "agree"}, "desorption": {"about": "Whole, by detailed balance with an ideal gas, assuming that every collision sticks with no barrier, on 15 sites a nm². It may react sooner. The adsorbate's atoms vibrate harmonically on a rigid slab, with imaginary modes and those under 50 cm⁻¹ raised to that, which understates the entropy of what is loosely bound.", "°C": [200, 300, 400], "rev-vdW-DF2_zero_point_change_on_adsorbing_eV": -0.03, "free_energy_of_adsorption_at_10_Pa_eV": {"rev-vdW-DF2": [-1.21, -0.9, -0.59], "r²SCAN+rVV10": [-1.63, -1.32, -1.02], "optB88-vdW": [-1.1, -0.79, -0.49]}, "log10_rate_constant_per_s": {"rev-vdW-DF2": [-9.0, -4.1, -0.7], "r²SCAN+rVV10": [-13.6, -7.9, -3.9], "optB88-vdW": [-7.9, -3.2, 0.1], "range": [5.7, 4.7, 4.0]}, "unbound_at_this_structure_or_too_weakly_bound_for_a_rate_in": ["RPBE"]}, "in_rev-vdW-DF2": {"bonded": "Ni to 1 Ni and 2 Si; C to 1 Si (×2); C to 1 Ni (×3)", "bonds_to_the_slab_Å": {"Ni1–Si(s)": [2.24, 2.71], "Ni1–Ni(s)": [2.39], "C2–Si(s)": [1.94], "C7–Ni(s)": [2.28], "C10–Ni(s)": [2.14], "C12–Ni(s)": [2.22], "C14–Si(s)": [2.02]}, "own_bonds_Å": {"Ni1–C5": 2.07, "C2–C5": 1.5, "Ni1–C7": 2.27, "C5–C7": 1.4, "C10–C12": 1.4, "C12–C14": 1.5, "Ni1–C16": 2.03, "C14–C16": 1.5, "Ni1–C18": 2.19, "C10–C18": 1.48, "C16–C18": 1.42}, "bader_charge_e": -1.27, "bader_charges_e": {"Ni1": 0.14, "C2": -0.6, "C5": -0.08, "C7": -0.18, "C10": -0.12, "C12": -0.1, "C14": -0.5, "C16": -0.11, "C18": -0.11}, "work_function_eV": {"clean": 5.01, "with_it": 3.88}, "d_band_centre_of_the_bonded_atoms_when_clean_eV": -1.77, "largest_move_of_a_slab_atom_Å": 0.24, "wavenumbers_cm-1": "67 113 134 146 171 187 192 201 226 256 261 291 370 390 420 541 545 602 676 699 706 739 757 761 814 854 864 885 902 910 947 960 987 999 1047 1052 1071 1142 1200 1215 1238 1306 1346 1355 1371 1414 1451 2856 2893 2976 2979 3020 3078 3079 3084 3096 3113", "poses_and_their_eV_above_it_on_the_structures_mesh": [["Ni to 1 Ni and 2 Si; C to 1 Si (×2); C to 1 Ni (×3)", 0.0], ["Ni to 1 Si; C to 1 Si", 0.49], ["Ni to 1 Si; C to 1 Si", 0.54], ["Ni to 1 Si; C to 1 Si", 0.56], ["Ni to 1 Ni and 1 Si; C to 1 Si", 0.56]], "structure_Å": "Ni1 0.00 0.00 1.19; C2 0.06 -2.64 1.97; H3 -0.40 -3.58 2.34; H4 1.15 -2.71 2.13; C5 -0.51 -1.42 2.62; H6 -0.02 -1.05 3.53; C7 -1.77 -0.90 2.30; H8 -2.20 -0.11 2.90; H9 -2.52 -1.57 1.83; C10 2.70 1.58 2.18; H11 3.72 1.37 2.51; C12 2.18 2.85 1.87; H13 2.73 3.78 1.96; C14 0.69 2.81 1.93; H15 0.24 3.67 2.45; C16 0.38 1.47 2.53; H17 -0.49 1.33 3.18; C18 1.57 0.70 2.55; H19 1.75 -0.20 3.13; Si(s) 1.87 0.13 -0.02; Si(s) -0.38 -2.45 0.08; Ni(s) -1.98 -0.68 0.03; Ni(s) 3.23 1.93 0.13; Si(s) -0.27 2.77 0.15"}, "run_times": ["a search for a fragment's poses with the learned potential PET-MAD (99 atoms): 1,119 s on 16 vCPUs (AMD EPYC).", "relaxations with a learned potential, and not DFT (99 atoms): 27 s on one shared H100.", "rev-vdW-DF2 relaxation of a slab, 7 runs (80 to 99 atoms): 40 to 713 s each on 16 vCPUs (AMD EPYC, Intel Xeon).", "rev-vdW-DF2 single point on a slab, with a search for lower electronic states, 3 runs (80 to 99 atoms): 38 to 545 s each on 16 vCPUs (AMD EPYC, Intel Xeon).", "r²SCAN+rVV10 single point on a slab, with a search for lower electronic states, 2 runs (80 to 99 atoms): 235 to 477 s each on 16 vCPUs (Intel Xeon).", "optB88-vdW single point on a slab, with a search for lower electronic states, 2 runs (80 to 99 atoms): 35 to 64 s each on 16 vCPUs (AMD EPYC).", "RPBE single point on a slab, with a search for lower electronic states, 2 runs (80 to 99 atoms): 28 to 49 s each on 16 vCPUs (AMD EPYC).", "rev-vdW-DF2 force constants of an adsorbate by finite differences in the DFT code, 4 runs (99 atoms): 323 to 1,315 s each on 16 vCPUs (AMD EPYC, Intel Xeon)."]}